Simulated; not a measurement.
{"formula": "CaCo4Sn2Ge4", "space_group": "I-42m", "property": "electric field gradients and quadrupole couplings", "method": {"name": "r²SCAN", "program": "dft", "known_error": "In our tests on 74 crystals, 83 quadrupole couplings of various elements lay typically 10% from the measured ones, and within 25% four times in five, though small ones can be far off."}, "notes": ["The gradients are for atoms at rest. Vzz is the tensor's principal value of largest size. A coupling is the size of eQVzz/h, for the isotope's tabulated quadrupole moment Q (Stone, IAEA, INDC(NDS)-0833, 2021).", "Spin–orbit coupling is left out, which can move the gradients at and beside Sn. In our tests it moved some heavy elements' by next to nothing, and Bi's in Bi₂Se₃ by over half.", "The remaining notes are on the crystal's structure and ground state.", "r²SCAN puts the magnetic metals Cr, Fe and Co too low in energy beside many of their compounds, so one that has been made can seem unstable, most of all where that element is among its competing phases."], "caution": "Some of these results are doubtful; see the notes after them.", "values": {"sites": {"Ca": {"Vzz_1e21_V_per_m2": 1.7, "asymmetry": 0.0, "isotope": "43Ca", "quadrupole_coupling_size_MHz": 1.67, "highest_NQR_line_MHz": 0.359}, "Co": {"Vzz_1e21_V_per_m2": 2.9, "asymmetry": 0.89, "Vzz_axis": "at right angles to c", "isotope": "59Co", "quadrupole_coupling_size_MHz": 29.4, "highest_NQR_line_MHz": 5.76}, "Sn": {"Vzz_1e21_V_per_m2": 24.5, "asymmetry": 0.28}, "Ge": {"Vzz_1e21_V_per_m2": -16.8, "asymmetry": 0.16, "isotope": "73Ge", "quadrupole_coupling_size_MHz": 79.8, "highest_NQR_line_MHz": 13.3}}}, "structure": {"cell": {"a": 6.53, "c": 8.398}, "sites": [["Ca", "2a", 0, 0, 0], ["Co", "8i", 0.1615, 0.1615, 0.4066], ["Sn", "4c", 0, 0.5, 0], ["Ge", "8i", 0.1783, 0.1783, 0.6988]], "relaxed_in": "r²SCAN", "starting_structure": "a calculated one from the Open Quantum Materials Database"}, "ground_state": {"method": "r²SCAN", "program": "dft", "energy_above_hull_meV_per_atom": 34, "magnetic_order": "none"}, "notes_on_the_results": {"notes": ["By Löwdin's projections, Co's d orbitals hold 8.06 electrons, and dxy + dx²−y² − (dxz + dyz)/2 − dz² is +0.05, with z along the axis of Vzz. These counts move charge from anions to cations, so they compare only between sites with like neighbours, and to about 0.03 electron. A positive imbalance makes Vzz more positive, but uneven p orbitals, which aren't counted, often outweigh it.", "At Ca, Sn and Ge, a coarser mesh of k-points may change the gradient by up to a quarter, or by 0.04 × 10²¹ V/m² where it is small.", "Where the asymmetry is near 1, Vzz's sign and axis say little."]}, "run_times": {"this_property": ["r²SCAN single point with electric field gradients (11 atoms, 10×10×10 k-mesh): 16 s on 16 vCPUs (AMD EPYC).", "r²SCAN single point with electric field gradients (11 atoms, 8×8×8 k-mesh): 48 s on 4 vCPUs (AMD EPYC).", "r²SCAN single point (11 atoms, 8×8×8 k-mesh): 47 s on 4 vCPUs (AMD EPYC).", "Together these used 11 vCPU-minutes."]}}